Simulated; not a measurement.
{"material": "amorphous B₄₁N₃₇H₂₂ at 2.014 g/cm³", "family": "covalent amorphous films", "design": {"base": "B", "second": "N", "second_percent": 37, "third": "H", "third_percent": 22, "fourth": null, "fourth_percent": 0, "packing": 66}, "nominal_atomic_percent": {"B": 41.0, "H": 22.0, "N": 37.0}, "method": "One cell of this glass, which learned potentials quenched from the melt and DFT then relaxed. One cell's values scatter about the glass's. Springs hindered gas molecules from forming while it was hot, and where there is Si they also hinder any O from bonding to C or H. The density is an input. So fast a quench leaves far more dangling bonds than a real film has, and the composition may really crystallise or unmix. VASP then calculated the cells in r²SCAN+rVV10 at one k-point, without spin. A cell counts as relaxed if no force is over 0.15 eV/Å. A learned potential proposes how the ions follow a strain or a field, and directions in which it slides are pinned. That can leave one cell's modulus a fifth too high. The moduli are Voigt's averages, an upper bound. Neighbours are counted within 0.4 Å of the sum of their covalent radii but not across four-membered rings, and their means are over the atoms other than hydrogen. The mean bond length averages each kind of bond's median, and leaves out bonds to hydrogen. The formation energy is from the elements' crystals and molecules, whose runs had their own cutoff and k-meshes, with no correction. The electrons' responses are plain r²SCAN's. The spectrum is of independent electrons on a finer mesh, with the empty bands raised by HSE06's shift. The index is at 633 nm, from ε∞ in a finite field, with that spectrum's dispersion. A defect's absorption can pull a cell's index below √ε∞.", "check_against_measurements": {"summary": "Against measurements on deposited films, at their measured densities, this method's mean error, and its root-mean-square error in a change, were: Young's modulus 15% high and 31% (9 cases, and 4 with no value); index 31% high and 76% (10 cases, and 7 with no value); dielectric constant κ 4% low and 23% (13 cases, and 1 with no value). Over amorphous materials of all sorts, they were 1% high and 2% for 50 bond lengths, and 1% high and 13% for 53 coordination numbers. The index did no better than predicting no change. No formation energy or thermal conductivity was compared.", "properties": {"Young's modulus": {"bar": "missed, with an error in a change of 31%, against a bar of 22% and 143% for predicting no change", "least_change_taken_as_resolved": "37%"}, "dielectric constant κ": {"bar": "missed, with an error in a change of 23%, against a bar of 15% and 40% for predicting no change", "least_change_taken_as_resolved": "27%"}, "mean bond length": {"bar": "missed, with an error in a change of 2.7% among films, against a bar of 2% and 22% for predicting no change", "least_change_taken_as_resolved": "4%"}, "mean coordination number": {"bar": "missed, with an error in a change of 13% (15% among films), against a bar of 10% and 69% for predicting no change", "least_change_taken_as_resolved": "17%"}}, "failed": {"refractive index": "an error in a change of 76%, against a bar of 3.5% and 18% for predicting no change"}}, "atoms_in_the_cell": {"B": 48, "H": 26, "N": 44}, "density_g_per_cm3": 2.014, "youngs_modulus_gpa": 135.083, "mean_coordination": 3.13, "mean_bond_length_angstrom": 1.457, "formation_energy_ev_per_atom": -0.789, "pressure_gpa": 1.439, "static_dielectric_constant": 5.815, "refractive_index": 1.946, "bulk_modulus_gpa": 94.574, "shear_modulus_gpa": 53.522, "electronic_dielectric_constant": 3.918, "hse06_gap_between_levels_at_gamma_ev": 1.013, "failures": [], "structure_from_the_learned_potential": {"cubic_cell_side_angstrom": 9.857, "positions_angstrom": {"B": [[3.607, 7.888, 3.623], [1.827, 1.658, 7.171], [9.208, 1.173, 1.577], [7.007, 6.675, 5.119], [8.669, 9.425, 9.625], [2.657, 6.673, 5.526], [0.223, 9.591, 7.504], [0.244, 6.528, 1.277], [2.946, 4.619, 1.112], [6.54, 5.838, 8.797], [2.882, 1.995, 4.951], [1.531, 9.787, 5.404], [6.638, 5.403, 2.888], [0.884, 3.112, 1.257], [1.426, 5.963, 7.51], [3.129, 7.817, 7.595], [8.642, 5.895, 1.951], [2.206, 3.304, 8.997], [6.95, 9.692, 6.711], [8.155, 8.621, 6.323], [4.109, 9.612, 1.921], [7.952, 2.098, 7.073], [3.629, 2.423, 2.71], [0.146, 5.03, 2.697], [3.516, 3.53, 6.832], [9.317, 2.775, 3.333], [5.729, 1.485, 2.529], [8.811, 0.329, 3.924], [8.146, 4.636, 4.804], [4.803, 9.656, 7.746], [5.821, 8.996, 3.596], [2.16, 8.141, 1.621], [5.748, 1.196, 8.222], [4.917, 7.821, 5.754], [8.425, 4.917, 7.297], [6.784, 7.826, 0.293], [7.424, 8.922, 4.091], [0.513, 1.432, 9.273], [0.4, 5.5, 5.368], [8.731, 6.976, 9.001], [4.65, 1.617, 0.572], [1.417, 7.528, 9.339], [3.209, 9.293, 9.596], [5.275, 5.208, 6.673], [4.94, 3.374, 4.739], [1.464, 6.632, 3.418], [5.154, 5.92, 0.978], [4.241, 4.757, 8.857]], "H": [[0.164, 7.869, 6.322], [2.59, 2.007, 2.276], [6.306, 8.6, 1.05], [8.296, 7.004, 2.294], [5.109, 0.013, 5.762], [2.385, 0.474, 3.599], [6.043, 2.832, 9.599], [8.184, 3.388, 8.69], [7.509, 2.781, 4.24], [4.623, 5.825, 3.037], [9.53, 0.121, 4.838], [4.615, 1.085, 7.521], [6.352, 6.961, 7.009], [8.545, 9.045, 3.31], [6.823, 3.688, 7.88], [1.262, 8.686, 5.06], [8.908, 1.884, 6.428], [7.613, 0.37, 4.525], [7.842, 3.951, 1.825], [5.542, 3.978, 3.906], [5.716, 2.496, 5.172], [2.867, 4.845, 2.276], [7.712, 9.583, 1.586], [6.779, 1.837, 2.932], [5.695, 9.771, 8.677], [0.712, 5.201, 8.076]], "N": [[8.998, 5.076, 5.985], [1.235, 7.171, 2.111], [9.42, 8.403, 6.937], [5.467, 5.119, 8.124], [1.95, 3.771, 0.491], [4.067, 5.164, 0.37], [6.928, 1.165, 7.312], [3.654, 8.973, 8.278], [0.461, 5.708, 3.932], [7.965, 5.886, 8.317], [3.259, 3.933, 8.21], [9.678, 0.23, 8.786], [1.56, 5.915, 6.103], [7.832, 3.492, 7.725], [1.234, 0.407, 6.74], [2.046, 7.066, 8.171], [2.095, 8.533, 0.259], [4.51, 4.216, 6.021], [5.404, 5.913, 2.399], [7.772, 7.878, 5.107], [8.379, 0.192, 0.993], [0.173, 6.868, 9.739], [5.475, 2.04, 9.346], [4.855, 8.142, 4.283], [7.617, 4.934, 1.877], [3.726, 2.722, 4.077], [5.952, 6.541, 6.165], [5.482, 9.195, 6.449], [5.279, 0.136, 2.694], [6.141, 6.568, 0.105], [2.673, 6.908, 4.121], [3.9, 0.364, 0.625], [0.24, 1.935, 0.726], [3.61, 7.392, 6.333], [4.784, 2.365, 1.816], [9.16, 1.391, 2.986], [3.277, 8.565, 2.407], [8.377, 3.32, 4.265], [2.255, 0.775, 4.549], [0.326, 3.621, 2.502], [1.476, 2.162, 8.472], [7.183, 5.527, 4.259], [7.959, 8.16, 9.374], [2.761, 2.388, 6.342]]}}, "structure_relaxed_by_dft": {"cubic_cell_side_angstrom": 9.857, "positions_angstrom": {"B": [[3.61, 7.895, 3.585], [1.778, 1.621, 7.224], [9.134, 1.191, 1.606], [7.067, 6.598, 5.044], [8.503, 9.552, 9.608], [2.662, 6.711, 5.492], [0.167, 9.553, 7.617], [0.039, 6.712, 1.06], [2.988, 4.614, 1.142], [6.55, 5.899, 8.739], [2.848, 1.912, 4.992], [1.464, 9.713, 5.484], [6.774, 5.38, 2.726], [0.906, 3.091, 1.36], [1.483, 6.003, 7.53], [3.176, 7.842, 7.57], [8.768, 5.75, 1.845], [2.202, 3.294, 9.052], [7.002, 9.73, 6.719], [8.174, 8.576, 6.313], [4.153, 9.577, 1.873], [8.0, 2.166, 7.113], [3.66, 2.337, 2.74], [9.827, 4.965, 2.826], [3.458, 3.508, 6.852], [9.359, 2.716, 3.405], [5.711, 1.454, 2.619], [8.763, 0.298, 3.953], [8.187, 4.596, 4.785], [4.818, 9.711, 7.698], [5.844, 8.932, 3.554], [2.15, 8.135, 1.566], [5.783, 1.258, 8.21], [4.944, 7.801, 5.709], [8.414, 5.034, 7.239], [6.789, 7.837, 0.283], [7.458, 8.853, 4.065], [0.479, 1.452, 9.334], [0.456, 5.521, 5.347], [8.729, 7.338, 8.608], [4.705, 1.621, 0.577], [1.405, 7.664, 9.273], [3.239, 9.338, 9.558], [5.232, 5.206, 6.639], [4.901, 3.33, 4.79], [1.47, 6.597, 3.32], [5.212, 5.904, 0.961], [4.243, 4.763, 8.85]], "H": [[0.12, 7.649, 6.657], [2.633, 1.891, 2.3], [6.386, 8.485, 1.185], [8.383, 6.754, 2.489], [5.219, 0.015, 5.731], [2.345, 0.354, 3.67], [6.081, 2.884, 9.606], [8.303, 3.516, 8.673], [7.496, 2.79, 4.209], [4.758, 5.837, 3.041], [9.422, 0.12, 4.928], [4.64, 1.147, 7.463], [6.399, 6.883, 6.903], [8.519, 9.009, 3.272], [6.865, 3.75, 7.96], [1.117, 8.625, 5.154], [9.005, 1.926, 6.55], [7.492, 0.261, 4.5], [7.824, 3.839, 1.792], [5.502, 3.946, 3.966], [5.669, 2.457, 5.273], [2.93, 4.84, 2.312], [7.5, 9.742, 1.55], [6.659, 1.825, 3.213], [5.7, 9.833, 8.661], [0.732, 5.27, 8.11]], "N": [[9.036, 5.098, 5.953], [1.202, 7.144, 1.992], [9.329, 8.224, 7.202], [5.45, 5.158, 8.083], [1.972, 3.748, 0.559], [4.101, 5.147, 0.374], [6.972, 1.208, 7.31], [3.68, 9.031, 8.222], [0.581, 5.646, 3.941], [7.917, 6.044, 8.15], [3.232, 3.928, 8.231], [9.583, 0.3, 8.822], [1.579, 5.974, 6.123], [7.859, 3.564, 7.74], [1.162, 0.344, 6.812], [2.113, 7.101, 8.181], [2.118, 8.623, 0.223], [4.433, 4.202, 6.027], [5.502, 5.962, 2.366], [7.823, 7.846, 5.115], [8.214, 0.32, 0.984], [0.081, 7.214, 9.569], [5.521, 2.079, 9.35], [4.86, 8.147, 4.259], [7.543, 4.8, 1.612], [3.719, 2.616, 4.117], [5.958, 6.497, 6.065], [5.551, 9.206, 6.45], [5.34, 0.074, 2.643], [6.154, 6.594, 0.057], [2.654, 6.954, 4.082], [3.98, 0.357, 0.587], [0.224, 1.933, 0.796], [3.64, 7.415, 6.3], [4.822, 2.333, 1.846], [9.13, 1.33, 3.034], [3.3, 8.542, 2.347], [8.401, 3.242, 4.355], [2.201, 0.68, 4.615], [0.367, 3.552, 2.624], [1.461, 2.146, 8.527], [7.251, 5.465, 4.175], [7.776, 8.357, 9.214], [2.706, 2.338, 6.377]]}}, "run_times": ["melt and quenches on learned NEPs in LAMMPS, and an anneal on PET-MAD-S 1.6, 6 runs (118 atoms): 4,817 to 7,214 s each on 4 vCPUs (AMD EPYC).", "r²SCAN+rVV10 relaxation in VASP, 5 runs (118 atoms): 413 to 810 s each on 16 vCPUs (AMD EPYC, Intel Xeon).", "r²SCAN response to a field in VASP, with no result: 67 s on 16 vCPUs (AMD EPYC).", "r²SCAN+rVV10 elastic constants in VASP, 5 runs (118 atoms): 657 to 1,017 s each on 16 vCPUs (AMD EPYC, Intel Xeon).", "HSE06 levels in VASP, 3 runs (118 atoms): 47 to 237 s each on 16 vCPUs (AMD EPYC, Intel Xeon).", "r²SCAN optical spectrum in VASP, 3 runs (118 atoms): 279 to 314 s each on 16 vCPUs (AMD EPYC, Intel Xeon).", "r²SCAN response to a field in VASP, 2 runs (118 atoms): 796 to 971 s each on 16 vCPUs (AMD EPYC).", "r²SCAN+rVV10 force constants in VASP, 2 runs (118 atoms): 446 to 737 s each on 16 vCPUs (AMD EPYC, Intel Xeon).", "r²SCAN response to a field in VASP (again, by damped steps, as the Born charges had missed their sum rule) (118 atoms): 3,257 s on 16 vCPUs (AMD EPYC)."]}